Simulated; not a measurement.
{"formula": "CaCuGa", "space_group": "Imm2", "property": "relaxed structure and formation energy", "method": {"name": "r²SCAN", "program": "dft", "known_error": "On alloys and other crystals with few anions or none in our tests, it missed measured formation enthalpies by 0.05 eV per atom and volumes by 1.5% on average. Its competing phases and elements may have used one too. Put on one zero, their energies agreed within 0.13 meV per atom in nine of ten, but about one magnetic run in fifty ended in another state."}, "notes": ["A learned potential took the relaxation's first steps, and DFT finished it. No distortion of lower symmetry was looked for, except any that an order of spins or orbitals brings, so the crystal may be unstable against one.", "The hull is built from a list of measured and predicted phases of these elements, in the same method. Most of those were relaxed by a learned potential and then loosely by DFT, which in a few left the potential's cell as it was.", "In our tests the cohesive energies of 22 transition metals missed by 0.4 eV per atom on average, and a compound carries its elements' errors in proportion.", "The states at the Fermi level are averaged over about 0.1 eV.", "A label such as Ca1 counts that element's sites, in the structure's order.", "The formation energy is relative to fcc Ca, fcc Cu and α-Ga."], "caution": "Some of these results are doubtful; see the notes after them.", "structure": {"cell": {"a": 4.42, "b": 7.198, "c": 7.335}, "sites": [["Ca", "2a", 0, 0, 0], ["Ca", "2b", 0, 0.5, 0.1065], ["Cu", "4d", 0, 0.1898, 0.3883], ["Ga", "4d", 0, 0.3144, 0.7171]], "relaxed_in": "r²SCAN", "before_relaxation": {"source": "a guess, made by putting other elements into another crystal's structure, and relaxing or resizing it with learned potentials", "space_group": "Imm2", "cell": {"a": 4.415, "b": 7.203, "c": 7.323}, "sites": [["Ca", "2a", 0, 0, 0], ["Ca", "2b", 0, 0.5, 0.1047], ["Cu", "4d", 0, 0.1897, 0.3877], ["Ga", "4d", 0, 0.3163, 0.7157]]}}, "values": {"formation_energy_eV_per_atom": -0.389, "energy_above_hull_meV_per_atom": 0, "cohesive_energy_eV_per_atom": 3.33, "band_gap_eV": 0.0, "states_at_fermi_level_per_eV_per_atom": 0.4, "unenhanced_sommerfeld_coefficient_mJ_per_K2_per_mol_of_atoms": 0.94, "density_g_per_cm3": 4.93, "volume_Å3_per_atom": 19.44, "magnetic_order": "none", "dimensions_of_bonding": 3, "is_polar": true, "nearest_neighbours_Å": {"Cu–Ga": 2.54, "Ca–Ga": 3.03, "Ca–Cu": 3.04}, "neighbours": {"Ca1": "6 Ga (4 at 3.03 and 2 at 3.07 Å), 6 Cu (2 at 3.16 and 4 at 3.25 Å) and 4 Ca (2 at 3.64 and 2 at 3.68 Å)", "Ca2": "6 Cu (2 at 3.04 and 4 at 3.05 Å), 6 Ga (2 at 3.15 and 4 at 3.27 Å) and 4 Ca (2 at 3.64 and 2 at 3.68 Å)", "Cu": "3 Ga (2 at 2.54 and 1 at 2.57 Å), 1 Cu at 2.73 Å and 6 Ca at 3.04 to 3.25 Å", "Ga": "3 Cu (2 at 2.54 and 1 at 2.57 Å), 1 Ga at 2.67 Å and 6 Ca at 3.03 to 3.27 Å"}, "lowest_mixture_of_other_formulas": [{"formula": "Ca3Cu4Ga2", "space_group": "C2/m", "share_of_atoms": 0.6, "formation_energy_eV_per_atom": -0.309, "structure_is_from": "OQMD"}, {"formula": "Ca2CuGa3", "space_group": "Cm", "share_of_atoms": 0.4, "formation_energy_eV_per_atom": -0.496, "structure_is_from": "Alexandria"}], "energy_above_that_mixture_meV_per_atom": -5}, "notes_on_the_results": {"notes": ["Another structure of this formula, one built by analogy with a form of CaAuGa, in space group Pnma, lies 5 meV per atom above the crystal, which counts as a tie, and has nearly the same volume.", "The relaxed crystal is itself among the listed phases, one built by analogy with a form of EuCuGa.", "No lower state came from starting with parallel or opposed spins."]}, "run_times": {"relaxation_and_ground_state": ["The learned potential PET-MAD, first guess at the structure, which DFT may not use (6 atoms): 9 s on 4 vCPUs (AMD EPYC).", "r²SCAN single point, 10 runs: from 10 s (6 atoms, 288 k-points, light settings) to 42 s (12 atoms, 144 k-points, spin-polarised, light settings) on 4 vCPUs (AMD EPYC), summing to 3.6 min.", "r²SCAN single point, 2 runs (12 atoms, 144 k-points, spin-polarised, light settings): 13 to 25 s each on 16 vCPUs (AMD EPYC).", "r²SCAN relaxation (6 atoms, 320 k-points, 5 steps): 20 s on 4 vCPUs (AMD EPYC).", "r²SCAN single point with band energies (6 atoms, 384 k-points, bands at 317 k-points): 15 s on 16 vCPUs (AMD EPYC).", "Together these used 31 vCPU-minutes."]}}